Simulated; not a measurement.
{"material": "GaN with Be on 12.5% of the cation sites and Ti on 12.5% of the cation sites, stress-free", "wanted": "its permittivity, stiffness and piezoelectric constants", "series": ["GaN with 6 X on cation sites and 6 Ti on cation sites, in a cell of 48 formula units, stress-free: the element X changes", "GaN with n Be on cation sites and n Ti on cation sites, in a cell of 48 formula units, stress-free: the number n changes", "GaN with 6 Be on cation sites and 6 X on cation sites, in a cell of 48 formula units, stress-free: the element X changes"], "method": "Plane-wave PAW DFT in our DFT code, at 0 K, in a neutral periodic cell of 48 formula units, Ga36Be6Ti6N48, with a smooth cutoff centred at 570 eV (510 in HSE06). Structures were searched with the learned potential PET-MAD, and relaxed on the forces of r²SCAN+rVV10. The cations are in one fixed quasi-random arrangement. The cell's a and c are relaxed, and it keeps its hexagonal shape. Values in r²SCAN, PBEsol, LDA and HSE06 are each relaxed again in that functional, on its own lattice. Gaps are between the last filled and the first empty level on four k-points that include Γ, after a search for lower electronic states. Optical permittivities and Born charges are by perturbation theory, on k-points that our DFT code refines. The ions' harmonic response, the stiffness and the Berry phases are by finite differences on a shifted 2×2×2 k-mesh, and in HSE06 on those four points.", "definitions": "Permittivities are relative and at fixed strain, stiffnesses are at fixed field, and piezoelectric constants are the proper ones. All are those of one domain, with no part from moving walls, hopping defects or a change of phase. Axis 3 is c, from a cation to the anion that it bonds along c, and the tensors are averaged about it. d33f = e33/C33 and e31f = e31 − e33·C13/C33 are a clamped film's, kt² = e33²/(e33² + ε₀·ε33·C33), and the sound speed is the longitudinal one at open circuit. The effective polar frequency is that at which one vibration with all the Born charges' strength would give the ions' part of the permittivity. The shifts are means along axis 3, for a field or a strain along it, and linearity is tested only there. Coordinations are Hoppe's effective ones.", "known_errors": ["Mean errors of r²SCAN+rVV10 against measurements at room temperature, with marks that were set beforehand: undoped wurtzites' stiffness, 5% on 15 values (mark 10%); undoped wurtzites' piezoelectric constants, 17% on 6 values (mark 20%); undoped wurtzites' static permittivity, 8% on 5 values (mark 15%); d33 in wurtzite alloys other than AlScN, 57% on 4 values (mark 30%), which misses; their gain in d33, 37% on 6 changes with doping (mark 50%); wurtzites' optical permittivity, 12% on 11 values (mark 10%) and 37% on 5 changes with doping (mark 50%), which misses.", "For GaN alone, the sizes were off by these amounts: static permittivity +0 to +1% (2 values); stiffness −2 to +5% (5 values); optical permittivity +1% (1 value).", "Most alloys' measured values are films' or resonators', and laboratories differ by up to about half, so that error may not all be the method's. Strained films, GaN's piezoelectric constants and hosts other than AlN, GaN and ZnO weren't checked against measurements.", "Against denser k-meshes, in three alloys, the semilocal permittivities, stiffnesses and e33 moved by 0.2% at most, and the shears' e by under 2%.", "In 8 polar cells VASP, along our DFT code's patterns of shifts, differed on average by 12.6% in the ions' part of ε33, 1.2% in e33 and 0.3% in C33.", "In 12 nitride alloys, the standard deviation between two or three quasi-random arrangements was 0 to 8% in e33, 1 to 12% in d33f and 0 to 5% in ε33."], "phases": {"wurtzite": {"static_permittivity_33": {"r²SCAN+rVV10": 13.16, "r²SCAN": 13.28, "PBEsol": 14.04, "LDA": 13.6, "HSE06": 12.92}, "static_permittivity_11": {"r²SCAN+rVV10": 10.93, "r²SCAN": 11.02, "PBEsol": 11.56, "LDA": 11.19, "HSE06": 10.71}, "optical_permittivity_33": {"r²SCAN+rVV10": 6.08, "r²SCAN": 6.06, "PBEsol": 6.66, "LDA": 6.54, "HSE06": 5.64}, "optical_permittivity_11": {"r²SCAN+rVV10": 5.81, "r²SCAN": 5.79, "PBEsol": 6.32, "LDA": 6.21, "HSE06": 5.43}, "e33_C_per_m2": {"r²SCAN+rVV10": 1.06, "r²SCAN": 0.95, "PBEsol": 1.08, "LDA": 1.21, "HSE06": 0.97}, "e31_C_per_m2": {"r²SCAN+rVV10": -0.38, "r²SCAN": -0.34, "PBEsol": -0.4, "LDA": -0.45, "HSE06": -0.33}, "e15_C_per_m2": {"r²SCAN+rVV10": -0.19, "r²SCAN": -0.16, "PBEsol": -0.19, "LDA": -0.22, "HSE06": -0.16}, "d33_pm_per_V": {"r²SCAN+rVV10": 4.4, "r²SCAN": 3.9, "PBEsol": 4.8, "LDA": 5.1, "HSE06": 4.0}, "d31_pm_per_V": {"r²SCAN+rVV10": -1.8, "r²SCAN": -1.6, "PBEsol": -2.0, "LDA": -2.2, "HSE06": -1.6}, "d15_pm_per_V": {"r²SCAN+rVV10": -2.1, "r²SCAN": -1.7, "PBEsol": -2.3, "LDA": -2.5, "HSE06": -1.7}, "d33f_pm_per_V": {"r²SCAN+rVV10": 3.18, "r²SCAN": 2.89, "PBEsol": 3.43, "LDA": 3.62, "HSE06": 2.94}, "e31f_C_per_m2": {"r²SCAN+rVV10": -0.74, "r²SCAN": -0.65, "PBEsol": -0.77, "LDA": -0.87, "HSE06": -0.65}, "thickness_coupling_kt2_percent": {"r²SCAN+rVV10": 2.8, "r²SCAN": 2.3, "PBEsol": 2.9, "LDA": 3.5, "HSE06": 2.4}, "C33_GPa": {"r²SCAN+rVV10": 333, "r²SCAN": 330, "PBEsol": 315, "LDA": 333, "HSE06": 331}, "C11_GPa": {"r²SCAN+rVV10": 339, "r²SCAN": 336, "PBEsol": 320, "LDA": 340, "HSE06": 342}, "C12_GPa": {"r²SCAN+rVV10": 137, "r²SCAN": 132, "PBEsol": 130, "LDA": 140, "HSE06": 134}, "C13_GPa": {"r²SCAN+rVV10": 111, "r²SCAN": 108, "PBEsol": 107, "LDA": 116, "HSE06": 109}, "C44_GPa": {"r²SCAN+rVV10": 91, "r²SCAN": 92, "PBEsol": 85, "LDA": 89, "HSE06": 94}, "sound_speed_along_c_km_per_s": {"r²SCAN+rVV10": 7.85, "r²SCAN": 7.82, "PBEsol": 7.65, "LDA": 7.78, "HSE06": 7.83}, "gap_eV": {"r²SCAN+rVV10": 1.87, "r²SCAN": 1.88, "PBEsol": 1.59, "LDA": 1.54, "HSE06": 2.83}, "lattice_constants_A": {"r²SCAN+rVV10": [3.154, 5.087], "r²SCAN": [3.161, 5.098], "PBEsol": [3.157, 5.093], "LDA": [3.128, 5.047], "HSE06": [3.16, 5.088]}, "what_explains_them_in_r²SCAN+rVV10": {"c_over_a": 1.613, "mean_u": 0.3794, "least_and_most_buckling_of_a_column_A": [0.57, 0.78], "volume_per_cation_site_A3": 21.92, "density_g_per_cm3": 5.562, "by_element": {"Ga": {"coordination": 4.0, "bond_A": 1.941, "bader_charge_e": 1.66, "born_charge_11_33_e": [2.69, 2.83], "shift_against_N_pm_per_MV_per_cm": 0.28, "shift_against_N_pm_per_percent_of_strain": 0.87}, "Ti": {"coordination": 3.9, "bond_A": 1.919, "bader_charge_e": 2.04, "born_charge_11_33_e": [3.53, 4.04], "shift_against_N_pm_per_MV_per_cm": 0.35, "shift_against_N_pm_per_percent_of_strain": 2.01}, "Be": {"coordination": 3.9, "bond_A": 1.811, "bader_charge_e": 1.73, "born_charge_11_33_e": [1.87, 1.99], "shift_against_N_pm_per_MV_per_cm": 0.31, "shift_against_N_pm_per_percent_of_strain": -0.2}, "N": {"coordination": 3.9, "bond_A": 1.92, "bader_charge_e": -1.71, "born_charge_11_33_e": [-2.69, -2.87]}}, "largest_shear_stress_that_the_held_shape_leaves_GPa": 0.2, "effective_polar_frequency_11_33_per_cm": [552, 501], "ions'_part_of_the_permittivity_33": {"linear": 7.08, "between fields of ±1 MV/cm": 7.08}, "with_the_ions_clamped": {"e33_C_per_m2": -0.94, "C33_GPa": 444}, "ions'_part_of_e33_C_per_m2": {"linear": 1.99, "between strains of ±0.5%": 1.99}}}}, "changes": {"from": "GaN, stress-free", "the wurtzite phase's static permittivity along c": {"r²SCAN+rVV10": 2.62, "r²SCAN": 2.65, "PBEsol": 2.85, "LDA": 2.9, "HSE06": 2.64, "methods_agree_on_the_sign": "yes"}, "the wurtzite phase's e33, in C/m²": {"r²SCAN+rVV10": 0.27, "r²SCAN": 0.22, "PBEsol": 0.33, "LDA": 0.4, "HSE06": 0.2, "methods_agree_on_the_sign": "yes"}, "the wurtzite phase's d33 with its plane clamped, in pm/V": {"r²SCAN+rVV10": 1.22, "r²SCAN": 1.07, "PBEsol": 1.47, "LDA": 1.64, "HSE06": 1.02, "methods_agree_on_the_sign": "yes"}, "the wurtzite phase's thickness coupling kt², in %": {"r²SCAN+rVV10": 1.2, "r²SCAN": 0.9, "PBEsol": 1.4, "LDA": 1.8, "HSE06": 0.8, "methods_agree_on_the_sign": "yes"}, "the wurtzite phase's C33, in GPa": {"r²SCAN+rVV10": -71, "r²SCAN": -69, "PBEsol": -67, "LDA": -76, "HSE06": -70, "methods_agree_on_the_sign": "yes"}}, "r²SCAN+rVV10_structure_of_the_wurtzite_phase": {"cell_A": [[9.463, 0.0, 0.0], [0.0, 10.927, 0.0], [0.0, 0.0, 10.174]], "fractional_positions": {"Ga": "0.9985 0.9982 0.9985; 0.1734 0.2429 0.9954; 0.0042 0.1641 0.2522; 0.1693 0.4117 0.2521; 0.0044 0.9977 0.5024; 0.1746 0.2387 0.5081; 0.0062 0.1652 0.7499; 0.1750 0.4123 0.7486; 0.0015 0.4980 0.9970; 0.0014 0.6692 0.2542; 0.1738 0.9243 0.2536; 0.0020 0.5004 0.5049; 0.1695 0.7586 0.5095; 0.0036 0.6680 0.7478; 0.1804 0.9244 0.7462; 0.3341 0.1603 0.2505; 0.4964 0.4088 0.2507; 0.4934 0.2409 0.5155; 0.3361 0.5009 0.9873; 0.4994 0.7639 0.9882; 0.4965 0.9273 0.2489; 0.4946 0.7619 0.5088; 0.4907 0.9260 0.7551; 0.8315 0.2433 0.9969; 0.6618 0.1619 0.2471; 0.6601 0.9995 0.5006; 0.8322 0.2446 0.5032; 0.6597 0.1659 0.7509; 0.8291 0.4151 0.7508; 0.6615 0.4984 0.9909; 0.8283 0.7560 0.9965; 0.8298 0.9226 0.2486; 0.6624 0.4970 0.5089; 0.8337 0.7533 0.5040; 0.6558 0.6642 0.7492; 0.8289 0.9188 0.7556", "Ti": "0.1712 0.7556 0.9863; 0.4955 0.2411 0.9798; 0.3328 0.6670 0.2454; 0.3359 0.5002 0.5101; 0.8338 0.4145 0.2487; 0.6654 0.6678 0.2502", "Be": "0.3440 0.0023 0.9994; 0.3353 0.0043 0.5061; 0.3350 0.1630 0.7474; 0.5003 0.4113 0.7500; 0.3365 0.6706 0.7475; 0.6605 0.9977 0.0011", "N": "0.0014 0.9986 0.1899; 0.1683 0.2490 0.1881; 0.0012 0.1665 0.4411; 0.1701 0.4146 0.4439; 0.0004 0.9965 0.6922; 0.1782 0.2443 0.6957; 0.0010 0.1658 0.9406; 0.1678 0.4150 0.9401; 0.0011 0.4999 0.1923; 0.1675 0.7507 0.1838; 0.0030 0.6684 0.4427; 0.1778 0.9218 0.4430; 0.0006 0.4979 0.6929; 0.1787 0.7468 0.6983; 0.9982 0.6681 0.9423; 0.1755 0.9205 0.9416; 0.3328 0.0004 0.1734; 0.4981 0.2489 0.1778; 0.3358 0.1562 0.4391; 0.4977 0.4129 0.4404; 0.3358 0.0142 0.6790; 0.4904 0.2556 0.7042; 0.3340 0.1542 0.9327; 0.4988 0.4143 0.9292; 0.3343 0.5007 0.1867; 0.4994 0.7501 0.1894; 0.3329 0.6661 0.4341; 0.4890 0.9229 0.4392; 0.3418 0.5058 0.6919; 0.4875 0.7496 0.6957; 0.3353 0.6693 0.9319; 0.5002 0.9305 0.9463; 0.6656 0.9994 0.1785; 0.8338 0.2500 0.1915; 0.6637 0.1681 0.4381; 0.8329 0.4171 0.4367; 0.6648 0.9998 0.6883; 0.8336 0.2480 0.6918; 0.6670 0.1553 0.9438; 0.8324 0.4148 0.9436; 0.6647 0.4990 0.1903; 0.8321 0.7487 0.1916; 0.6633 0.6665 0.4378; 0.8323 0.9176 0.4387; 0.6559 0.4933 0.6955; 0.8299 0.7478 0.6926; 0.6635 0.6671 0.9423; 0.8227 0.9222 0.9455"}}, "run_times": ["one phase's search with PET-MAD, and its r²SCAN+rVV10 relaxations in our DFT code, 2 runs (96 atoms): 178 to 186 s each on 8 vCPUs (AMD EPYC, Intel Xeon).", "r²SCAN+rVV10 relaxations and responses to fields and strains, for 1 phase, in our DFT code (96 atoms): 2,144 s on 16 vCPUs (AMD EPYC).", "the phases relaxed again in r²SCAN, in our DFT code, with steps from PET-MAD (96 atoms): 46 s on 8 vCPUs (Intel Xeon).", "r²SCAN relaxations and responses to fields and strains, for 1 phase, in our DFT code (96 atoms): 5,180 s on 16 vCPUs (Intel Xeon).", "the phases relaxed again in PBEsol, in our DFT code, with steps from PET-MAD (96 atoms): 63 s on 8 vCPUs (Intel Xeon).", "PBEsol relaxations and responses to fields and strains, for 1 phase, in our DFT code (96 atoms): 4,987 s on 16 vCPUs (Intel Xeon).", "the phases relaxed again in LDA, in our DFT code, with steps from PET-MAD (96 atoms): 46 s on 8 vCPUs (Intel Xeon).", "LDA relaxations and responses to fields and strains, for 1 phase, in our DFT code (96 atoms): 2,028 s on 16 vCPUs (Intel Xeon).", "HSE06 relaxations and responses to fields and strains, for 1 phase, in our DFT code (96 atoms): 6,568 s on 16 vCPUs (Intel Xeon)."]}